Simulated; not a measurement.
{"formula": "Na10O3Cl4", "space_group": "I4/mmm", "property": "refractive index and optical absorption", "method": {"name": "r²SCAN by independent particles, moved to HSE06's gap, without excitons, local fields, phonons or spin–orbit coupling", "program": "dft", "known_error": "In our tests on 54 crystals with direct gaps over 1.2 eV, it missed the refractive index measured below the gap by 3% on average, while Abbe numbers were about a quarter too high, and absorption near the edge was often only half the measured."}, "notes": ["The onsets share the error of HSE06's gap. In our tests on 150 semiconductors to which it gave 1 to 4 eV, HSE06 missed the measured gap by 0.3 eV on average, and was up to about 1 eV too narrow in ionic ones.", "The remaining notes are on the crystal's structure and ground state.", "The gap in r²SCAN is typically 20 to 30% too narrow, by our tests."], "values": {"refractive_index_at_long_wavelengths": 1.59, "electronic_permittivity": 2.54, "refractive_index_at_589_nm": 1.63, "birefringence_at_long_wavelengths": 0.001, "birefringence_at_589_nm": 0.0, "abbe_number": 24, "onset_of_direct_absorption_at_1_per_μm_eV": 3.6, "onset_above_band_gap_eV": 0.03, "onset_of_direct_absorption_at_10_per_μm_eV": 5.46, "direct_absorption_at_589_nm_per_μm": 0, "efficiency_of_an_ideal_solar_cell_0.5_μm_thick_by_direct_absorption_percent": 0.9}, "structure": {"cell": {"a": 4.445, "c": 31.977}, "sites": [["Na", "4c", 0, 0.5, 0], ["Na", "4e", 0, 0, 0.07], ["Na", "4e", 0, 0, 0.2098], ["Na", "8g", 0, 0.5, 0.1396], ["O", "2a", 0, 0, 0], ["O", "4e", 0, 0, 0.1401], ["Cl", "4e", 0, 0, 0.2948], ["Cl", "4e", 0, 0, 0.4303]], "relaxed_in": "r²SCAN", "starting_structure": "a calculated one from the Alexandria database"}, "ground_state": {"method": "r²SCAN", "program": "dft", "energy_above_hull_meV_per_atom": 11, "magnetic_order": "none"}, "notes_on_the_results": {"notes": ["Every transition is moved up by 0.84 eV, which makes the least direct gap 3.57 eV, as in HSE06. That is also its band gap.", "The transition across r²SCAN's least direct gap, at Γ, is allowed: its Kane energy 2|p|²/m is 1.54 eV, as a mean over polarisations (2.3 across c and 0.00 along c). That is summed over the 2 transitions within about 0.03 eV of the lowest.", "Some polarisation reaches 1 per μm at 3.58 eV, and at 3.70 eV all of them do, a spread of 0.12 eV. By axis, it is first reached at 3.58 eV across c and 3.70 eV along c.", "Up to 11 eV, the mean ε₂, smoothed by 0.1 eV, has peaks of 2.4 at 7.4 eV, 3.5 at 9.5 eV and 3.7 at 10.7 eV."]}, "run_times": {"this_property": ["HSE06 single point with band energies (17 atoms, 25 k-points, bands at 4 k-points): 9 s on 16 vCPUs (AMD EPYC).", "r²SCAN single point with independent-particle optics (17 atoms, 49 k-points, 131 bands, k·p interpolation between the k-points): 51 s on 4 vCPUs (Intel Xeon).", "r²SCAN single point with independent-particle optics (17 atoms, 49 k-points, 1 k-point for the optics, 31 empty bands): 15 s on 4 vCPUs (Intel Xeon).", "Together these used 6.8 vCPU-minutes."]}}